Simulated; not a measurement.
{"formula": "Na3Pa3UN8", "space_group": "R-3m", "property": "band gap", "method": {"name": "HSE06, without phonons or spin–orbit coupling, but for the values that name the coupling", "program": "dft", "known_error": "In our three tests on gaps that end in an empty f level, HSE06 without spin–orbit coupling lay 0 to 1.1 eV above the measured optical gap."}, "notes": ["The change that spin–orbit coupling makes to the gap is from HSE06 made self-consistent with it.", "Coordinates of k are in the reciprocal axes of the conventional cell.", "The remaining notes are on the crystal's structure and ground state.", "Few compounds of Pa have been made, so a missing competing phase is likelier than usual.", "One of its competing phases is an azide, and r²SCAN makes azides too stable beside N₂. So an azide can seem stable though the real one would release energy by giving off N₂.", "In our tests against measurement, r²SCAN bound U₂N₃ too strongly, by 0.12 to 0.15 eV per atom, though it had UN's formation energy right."], "values": {"band_gap_eV": 3.25, "gap_type": "direct", "valence_top_at": "zone-boundary point k = (0, 0, 1.5)", "conduction_bottom_at": "zone-boundary point k = (0, 0, 1.5)", "least_direct_gap_eV": 3.25, "band_gap_with_spin_orbit_eV": 2.68, "gap_type_with_spin_orbit": "indirect", "least_direct_gap_with_spin_orbit_eV": 2.71}, "structure": {"cell": {"a": 7.101, "c": 16.847}, "sites": [["Na", "9d", 0.5, 0, 0.5], ["Pa", "9e", 0.5, 0, 0], ["U", "3a", 0, 0, 0], ["N", "6c", 0, 0, 0.2718], ["N", "18h", 0.1598, 0.8402, 0.0577]], "relaxed_in": "r²SCAN", "starting_structure": "a calculated one from the Alexandria database"}, "ground_state": {"method": "r²SCAN", "program": "dft", "energy_above_hull_meV_per_atom": 60, "band_gap_eV": 1.89, "band_gap_with_spin_orbit_eV": 1.4, "magnetic_order": "none"}, "run_times": {"this_property": ["HSE06 single point with band energies, 2 runs (15 atoms): 36 s (16 k-points, bands at 1 k-point) and 83 s (50 k-points, bands at 3 k-points) on 16 vCPUs (Intel Xeon).", "HSE06+SOC single point with band energies (15 atoms, 16 k-points, bands at 1 k-point): 2.8 min on 16 vCPUs (Intel Xeon).", "Together these used 77 vCPU-minutes."]}}